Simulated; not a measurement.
{"formula": "SrMnO(BO3)", "space_group": "Pnma", "property": "surface energy and band edges", "of": {"face": "(1 0 1)", "terminations": ["Sr (out of SrO3), with O at 0.77 Å beneath it as cut", "Sr, with 3 O (out of SrO3) at 0.10 Å and B at 0.57 Å beneath it as cut"]}, "method": {"name": "r²SCAN+U (U = 1.7 eV on Mn) on a slab", "program": "dft"}, "notes": ["The cut isn't flat, but goes round some atoms.", "The cut breaks 12.3 Sr–O (2.45 to 2.64 Å) and 6.1 Mn–O (1.98 to 2.37 Å) bonds per nm², for the two new faces together.", "The slab's two sides differ, so its energy and stress are their means, and any pair of numbers is in the order of the terminations.", "With a U, the d or f electrons at a face may have several states, and no other was sought.", "The slab is bare and stoichiometric. A learned potential (PET-OMat) chose its cut.", "The remaining notes are on the crystal's structure and ground state.", "In our tests on oxides, the gap in r²SCAN with a U missed measured ones by 0.5 eV on average, and was about as often too wide as too narrow.", "r²SCAN+U can choose the wrong magnetic order, or give one to a crystal that really has none."], "caution": "Some of these results are doubtful; see the notes after them.", "structure": {"cell": {"a": 6.152, "b": 5.986, "c": 8.987}, "sites": [["Sr", "4c", 0.0143, 0.25, 0.3521], ["Mn", "4a", 0, 0, 0], ["B", "4c", 0.1936, 0.25, 0.7427], ["O", "4c", 0.1259, 0.25, 0.0889], ["O", "4c", 0.2323, 0.25, 0.5915], ["O", "8d", 0.1725, 0.0478, 0.8168]], "relaxed_in": "r²SCAN+U (U = 1.7 eV on Mn)", "starting_structure": "a calculated one from the Open Quantum Materials Database", "slab": {"atoms": 112, "thickness_A": 20.3, "surface_cell": {"a": 5.99, "b": 10.89, "gamma": 90.0}}}, "values": {"mean_surface_energy_J_per_m2": null, "ionisation_energy_eV": null, "electron_affinity_eV": null}, "ground_state": {"method": "r²SCAN+U", "program": "dft", "energy_above_hull_meV_per_atom": 0, "magnetic_order": "ferromagnetic", "kind_of_order_is_decided_in_this_method": false}, "notes_on_the_results": {"notes": ["As cut, the slab has an electric field inside, from a polar cut or from charge that passes between its sides, and it wasn't relaxed. Another termination of this face needn't have one. Such a field tilts a slab's levels, and makes its energy depend on its thickness. So its figures are unreliable, and none is given as a value.", "The remaining notes are on the crystal's structure and ground state.", "The magnetic order is undecided, since the lowest states are too close to rank with confidence.", "The gap depends on the order: in r²SCAN+U and on the same k-points, another state, with opposed spins and no net moment, has a gap that is 0.18 eV wider."], "on_the_method": {"known_error": "None applies, since it gives no value."}}, "run_times": {"this_property": ["The learned potential PET-OMat, first guess at the structure, which DFT may not use (28 atoms): 12 s on 4 vCPUs (Intel Xeon).", "The learned potential PET-OMat, screening and relaxations of candidate slabs, 4 runs: from 1.8 min (at most 96 atoms, 1 face) to 11 min (at most 96 atoms, 9 faces) on 16 vCPUs (AMD EPYC), summing to 25 min.", "r²SCAN+U relaxation in a fixed cell, 9 runs (spin-polarised): from 38 s (28 atoms, 40 k-points, 6 steps) to 3.2 min (112 atoms, 6 k-points, cell with vacuum, 6 steps) on 16 vCPUs, summing to 14 min.", "r²SCAN+U single point, 13 runs (spin-polarised): from 13 s (28 atoms, 48 k-points) to 3.0 min (112 atoms, 8 k-points, cell with vacuum) on 16 vCPUs, summing to 17 min.", "r²SCAN+U single point (28 atoms, 40 k-points, spin-polarised): 30 s on 4 vCPUs (AMD EPYC).", "r²SCAN+U single point (112 atoms, 50 k-points, spin-polarised, cell with vacuum): 13 min on 32 vCPUs (Intel Xeon).", "r²SCAN+U single point with band energies, 3 runs (spin-polarised, cell with vacuum): from 5.5 min (84 atoms, 16 k-points, bands at 29 k-points) to 7.5 min (112 atoms, 8 k-points, bands at 22 k-points) on 16 vCPUs (AMD EPYC), summing to 19 min.", "r²SCAN+U single point with band energies (28 atoms, 24 k-points, bands at 1 k-point, spin-polarised): 20 s on 4 vCPUs (AMD EPYC).", "HSE06 single point with band energies (28 atoms, 24 k-points, bands at 1 k-point, spin-polarised): 40 s on 16 vCPUs (AMD EPYC).", "HSE06 single point, 2 runs (56 atoms, 6 k-points, spin-polarised, cell with vacuum): 27 min to 1.8 h each on 16 vCPUs.", "HSE06 single point (84 atoms, 6 k-points, spin-polarised, cell with vacuum): 84 min on 32 vCPUs (AMD EPYC).", "Together these used 108 vCPU-hours.", "These runs were for 4 cuts of its faces together."]}}